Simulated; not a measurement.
{"material": "amorphous Ta₃₇Hf₃₆Sc₂₇ oxide", "nominal_atomic_percent": {"Hf": 11.8, "O": 67.21, "Sc": 8.85, "Ta": 12.13}, "how_its_cells_were_made": "The learned potential PET-MAD-S 1.6 cooled 6 melts of about 102 atoms (starting temperature 4400 to 4500 K) at 96 to 99 K/ps, with its pressure corrected to DFT's, to 45% of their starting temperature, and then to 300 K in a few ps. VASP, in r²SCAN+rVV10 without spin, then relaxed each glass's atoms and volume at 0 K. Springs kept the hot anions from pairing. So fast a quench leaves more disorder than a real glass has, and the composition may really crystallise or unmix.", "cell": "Number 2 of 6. One cell's values scatter about the glass's.", "atoms_in_the_cell": {"Hf": 12, "O": 65, "Sc": 9, "Ta": 11}, "structure": {"method": "A learned potential's quench, last relaxed in r²SCAN+rVV10 by our DFT code.", "cubic_cell_side_angstrom": 10.768, "positions_angstrom": {"Hf": [[5.86, 10.31, 9.13], [4.52, 6.29, 1.74], [3.52, 9.26, 6.82], [1.42, 7.34, 2.52], [8.54, 8.3, 8.68], [9.4, 2.8, 1.54], [5.23, 2.12, 0.49], [7.9, 2.73, 9.35], [1.94, 3.51, 1.79], [0.92, 0.39, 1.79], [3.8, 9.39, 0.83], [5.37, 7.08, 8.71]], "O": [[2.44, 5.48, 2.21], [6.44, 1.4, 9.63], [0.52, 2.21, 0.84], [2.74, 1.59, 1.66], [6.98, 0.56, 1.44], [10.13, 7.19, 3.15], [4.92, 6.02, 10.5], [6.62, 5.81, 1.83], [6.95, 3.32, 7.59], [1.77, 4.15, 10.64], [9.77, 2.88, 8.2], [2.91, 7.44, 0.76], [5.38, 1.02, 4.85], [4.81, 5.2, 3.48], [2.64, 9.67, 5.02], [7.79, 9.61, 10.07], [4.91, 8.67, 9.93], [1.21, 1.15, 9.1], [1.5, 9.89, 7.3], [10.54, 10.24, 0.15], [4.62, 2.63, 6.88], [3.41, 7.28, 3.49], [10.64, 4.09, 5.65], [5.17, 8.19, 1.72], [1.34, 6.15, 4.38], [3.92, 2.73, 9.61], [5.09, 8.96, 5.64], [1.76, 9.33, 1.99], [3.74, 5.05, 5.96], [6.5, 8.67, 7.97], [9.61, 10.28, 8.16], [8.32, 5.53, 3.76], [10.33, 9.74, 5.06], [2.72, 3.41, 3.78], [10.77, 3.99, 2.56], [4.28, 0.04, 7.86], [7.49, 6.61, 9.13], [8.65, 8.53, 6.69], [7.91, 2.87, 2.8], [2.39, 6.04, 9.23], [10.29, 1.12, 6.19], [4.78, 4.96, 8.41], [4.23, 10.38, 2.67], [7.15, 0.37, 7.35], [8.66, 6.88, 0.83], [4.56, 0.26, 10.7], [7.97, 1.57, 5.28], [1.92, 1.63, 6.24], [6.23, 6.28, 6.64], [6.72, 7.7, 3.81], [3.77, 7.57, 7.65], [7.59, 9.97, 4.77], [1.34, 0.85, 3.72], [6.28, 3.63, 5.18], [10.63, 8.03, 9.11], [8.47, 9.11, 2.14], [5.36, 2.28, 2.56], [9.18, 4.04, 10.62], [4.06, 4.02, 0.98], [8.91, 1.53, 10.64], [1.62, 3.44, 8.05], [9.68, 0.79, 2.26], [0.5, 6.79, 0.79], [2.09, 9.24, 9.92], [6.63, 3.6, 10.69]], "Sc": [[6.95, 1.11, 3.42], [4.8, 8.77, 3.69], [6.86, 8.11, 5.78], [3.76, 1.4, 3.48], [0.39, 3.01, 9.74], [6.68, 4.36, 3.33], [7.53, 5.5, 0.04], [3.14, 1.82, 7.94], [10.27, 5.25, 4.06]], "Ta": [[5.47, 4.57, 6.66], [8.24, 7.21, 2.6], [8.57, 10.49, 0.88], [3.58, 4.59, 9.94], [1.12, 10.74, 5.38], [1.46, 7.37, 10.12], [0.52, 10.17, 9.03], [8.8, 10.51, 6.06], [0.32, 2.79, 6.8], [3.04, 5.25, 4.25], [6.36, 1.79, 6.32]]}}, "density": {"method": "The volume that VASP's r²SCAN+rVV10 gave after the learned potential's quench.", "known_error": "It was 4% from the measured density (root mean square) in 45 oxide glasses and dense films.", "g_per_cm3": 7.42}, "thermal_conductivity": {"method": "Calculated by the harmonic theory of Allen and Feldman, in r²SCAN+rVV10 without spin, by our plane-wave PAW DFT code. That relaxed the cell's atoms again at its volume, to 0.003 eV/Å, and found its force constants by perturbation theory, at 500 eV and Γ. They were interpolated to 4×4×4 wavevectors, with the long-ranged forces of the Born charges. A mode's diffusivity sums its couplings to the others by the heat flux, and we gave that sum's delta function a Gaussian's standard deviation of 1.2 meV, which is four spacings of the lower half of the modes. The modes have Bose–Einstein statistics, and the structure is frozen at every temperature. Anharmonicity, the long free paths of sound waves, any electrons' heat and a film's interfaces are left out.", "known_error": "It usually reads low, and it failed its check on films. For about 55 bulk oxide glasses at room temperature, it gave a median 0.8 of the measured value, and 0.65 to 1.1 for eight in ten. About a quarter of those were measured as diffusivities, which we multiplied by our own heat capacities. For 19 oxide and nitride films the median was 0.8 too, but that range was 0.5 to 1.6, and it predicted the changes between one laboratory's films no better than assuming none. In–Zn and In–Ga–Zn oxides read 0.45 to 0.75, and no oxide of Hf or Zr could be checked. Other temperatures are nearly unchecked, and the cold values can be much lower still, as Si₃N₄'s was at 100 K.", "at_300_k_w_per_m_k": 0.763, "along_x_y_and_z_at_300_k_w_per_m_k": [0.756, 0.771, 0.762], "by_temperature_w_per_m_k": {"100 K": 0.352, "150 K": 0.5, "200 K": 0.615, "250 K": 0.701, "300 K": 0.763, "400 K": 0.842, "500 K": 0.886, "600 K": 0.913}}, "dielectric_response": {"method": "Perturbation theory in r²SCAN+rVV10 by our DFT code, on a shifted 2×2×2 mesh, with the ions' part from the harmonic modes at Γ. One soft mode can dominate that part in a cell.", "known_error": "These weren't themselves checked against measurements. In 356 oxide cells both constants were a median 2% above those of a method in VASP, whose static constant erred by about 25% against measured oxides. That one was 1.6 to 1.8 times too high for five of nine films with much La or Zr, and only 0.4 to 0.6 of the four highest measured constants, those of Nb₂O₅, SrTa₂O₆, LaLuO₃ and a bismuth borate.", "electronic_dielectric_constant": 4.25, "static_dielectric_constant": 18.9, "mean_born_charges_e": {"Hf": 4.88, "O": -2.44, "Sc": 3.96, "Ta": 5.84}}, "run_times": ["r²SCAN+rVV10 relaxation, perturbation theory with a field and Allen–Feldman sums in our DFT code (97 atoms): 582 s on 16 vCPUs (AMD EPYC)."]}